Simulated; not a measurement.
{"formula": "Rh2SnTe", "space_group": "P2_1/c", "property": "plasma frequency and Fermi velocity", "method": {"name": "r²SCAN", "program": "The DFT code and BoltzTraP2 26.3.1", "known_error": "In our tests on 28 metals, its plasma frequencies missed the measured ones by 13% in the median and were mostly too high, most of all in the magnets Fe and FeSn, at 1.7 and 2.6 times the measured."}, "notes": ["BoltzTraP2 interpolated the bands from 1416 irreducible k-points. The sums over the Fermi surface are at 300 K, without spin–orbit coupling. The plasma frequency is Drude's, unscreened. All electrons are taken to have one mean free path λ, which isn't calculated. Correlations that make electrons heavier are left out."], "values": {"plasma_frequency_eV": 2.84, "rms_fermi_velocity_1e5_m_per_s": 3.7, "resistivity_times_mean_free_path_1e-16_ohm_m2": 25.8, "lowest_plasma_frequency_eV": 2.31, "highest_plasma_frequency_eV": 3.37, "resistivity_times_mean_free_path_along_best_axis_1e-16_ohm_m2": 19.8, "resistivity_times_mean_free_path_along_worst_axis_1e-16_ohm_m2": 37.1}, "structure": {"cell": {"a": 7.889, "b": 6.412, "c": 5.968, "beta": 90.11}, "sites": [["Rh", "4e", 0.121, 0.1995, 0.0086], ["Rh", "4e", 0.3706, 0.6959, 0.4942], ["Sn", "4e", 0.3797, 0.0994, 0.2988], ["Te", "4e", 0.1327, 0.5843, 0.1995]], "relaxed_in": "r²SCAN", "starting_structure": "a calculated one from the Alexandria database"}, "ground_state": {"method": "r²SCAN", "program": "dft", "energy_above_hull_meV_per_atom": 27, "magnetic_order": "none"}, "notes_on_the_results": {"notes": ["The plasma frequency is 3.37 eV at 2° from the normal to the bc plane, 2.73 along b and 2.31 at 2° from c, with a root mean square of 2.84. On their own k-mesh, these sums have 0.43 states per eV and atom at the Fermi level.", "The resistivity times λ is 19.8 × 10⁻¹⁶ Ω m² at 3° from a, 25.5 along b and 37.1 at 3° from the normal to the ab plane, with a harmonic mean of 25.8."]}, "run_times": {"this_property": ["r²SCAN single point with band energies, 8 runs (16 atoms, 150 k-points): from 19 s (bands at 74 k-points) to 90 s (bands at 708 k-points) on 16 vCPUs (Intel Xeon), summing to 7.0 min.", "BoltzTraP2, band interpolation and Boltzmann transport, 4 runs (16 atoms): from 2 s (7 bands, 74 irreducible k-points) to 7 s (8 bands, 1,416 irreducible k-points) on 4 vCPUs (AMD EPYC), summing to 14 s.", "Together these used 1.9 vCPU-hours."]}}